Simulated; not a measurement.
{"formula": "NiPt6Al", "space_group": "Fmmm", "property": "magnetic ground state among collinear orders", "method": {"name": "r²SCAN", "program": "dft", "known_error": "On metals of V to Ni other than oxides and halides in our tests, it told rightly whether a magnet has a net moment or is an antiferromagnet in 82 of 96, made strong magnets' net moments 14% too large on average, and gave moments to 13 of 22 that have no magnetic order. Its competing phases and elements may have used any of our builds. Put on one zero, their energies agreed within 0.13 meV per atom in nine of ten, but about one magnetic run in fifty ended in another state."}, "notes": ["The moments are spins alone, and a site's is that within a sphere whose radius is about 0.4 of its atom's shortest bond.", "A label such as Pt1 counts that element's sites, in the structure's order.", "The values with spin–orbit coupling rest on a further run, with no atom moved and the spins started along c. All the others leave it out.", "Moments that are too large can reverse the polarisation's sign, as they do in iron.", "In our tests r²SCAN made most magnetic metals' net moments too large, a few by over half. A weak moment can be several times too large, and even a large one may not be real."], "caution": "Some of these results are doubtful; see the notes after them.", "structure": {"cell": {"a": 5.467, "b": 7.403, "c": 11.527}, "sites": [["Ni", "4a", 0, 0, 0], ["Pt", "8i", 0, 0, 0.2471], ["Pt", "16j", 0.25, 0.25, 0.1173], ["Al", "4b", 0, 0, 0.5]], "relaxed_in": "r²SCAN", "starting_structure": "a calculated one from the Alexandria database"}, "values": {"magnetic_order": "ferromagnetic", "kind_of_order_is_decided_in_this_method": true, "net_moment_μB_per_formula_unit": 1.98, "magnetisation_T": 0.2, "site_moments_μB": {"Ni": 0.93, "Pt1": 0.19, "Pt2": 0.2}, "spin_polarisation_at_fermi_level_percent": -23, "with_spin_orbit": {"sizes_of_spin_moments_μB": {"Ni": 0.88, "Pt": 0.16}, "net_spin_moment_μB_per_formula_unit": 1.74}, "without_it_on_the_same_k_points": {"sizes_of_spin_moments_μB": {"Ni": 0.94, "Pt": 0.2}, "net_spin_moment_μB_per_formula_unit": 2.04}, "list_of_orders": [{"order": "parallel spins", "energy_meV_per_magnetic_atom": 0}, {"order": "spins opposed in half of the Ni–Ni pairs at 4.60 Å, none at 6.38 Å and half at 6.85 Å", "energy_meV_per_magnetic_atom": 25}, {"order": "spins opposed in half of the Ni–Ni pairs at 4.60 Å, half at 6.38 Å and half at 6.85 Å", "energy_meV_per_magnetic_atom": 49}, {"order": "spins opposed in all of the Ni–Ni pairs at 4.60 Å, none at 6.38 Å and all at 6.85 Å", "energy_meV_per_magnetic_atom": 49}]}, "ground_state": {"method": "r²SCAN", "program": "dft", "energy_above_hull_meV_per_atom": 75}, "notes_on_the_results": {"notes": ["By their coarse meshes of k-points, the list's energies can be several meV off.", "The polarisation is averaged over about 0.1 eV, and is negative since it favours the minority spin.", "This is the lowest state found from nine collinear starts. The list's distances and energies, per Ni, are from rougher runs with fewer k-points, on the structure relaxed from parallel spins. With the two compared states relaxed and with the full k-points, the best other state of short period (spins opposed in half of the pairs at 4.60 Å, half at 6.38 Å and half at 6.85 Å) lies 48 meV per Ni higher. An order that turns over less often, as with two layers up and two down, or unevenly, as with one spin in four, lies closer to parallel spins, at +27 meV per Ni with the full k-points, but isn't counted as the best other state. The list leaves out further states, from +51 up."]}}